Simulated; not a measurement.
{"material": "amorphous B₀.₈Sc₀.₂O₁.₅ on 4H-SiC", "family": "amorphous insulators on GaN and silicon carbide", "design": {"channel": "4H-SiC", "host": "B", "guest": "Sc", "share": 0.2, "nitrogen": 0}, "what": "one periodic stack of amorphous B₀.₈Sc₀.₂O₁.₅ and 4H-SiC(0001), with two interfaces", "formula": "Sc9B37C120H24O81Si120", "method": "Quenched from the melt with the learned potential PET-MAD, and partly relaxed in r²SCAN with the channel's inner planes held. The barriers use this stack's line-up, HSE06 edges for the channel, and dielectric-dependent PBE0 edges for the vibrating glass. The channel is two mirrored halves, whose backs are capped with hydrogen and face each other across a gap.", "check_against_measurements": {"summary": "Barriers for holes were compared with 18 photoemission values from three groups, mostly of simple oxides on GaN. A change of insulator within one group's values was 0.63 eV off, against 1.03 eV for predicting no change, but among the metal oxides alone it was hardly better than predicting no change. Barriers for electrons failed the same check (1.6 eV off, no better than no change), and oxynitrides, the interface's own dipole and the other properties are unchecked.", "properties": {"barrier for holes": {"bar": "missed, with an error in a change of 0.63 eV, where 0.5 was allowed and predicting no change gives 1.03", "least_change_taken_as_resolved": "0.65 eV"}}, "failed": {"barrier for electrons": "an error in a change of 1.63 eV, against a bar of 0.50 and 1.60 for predicting no change"}}, "known_limit": "Against 12 measured cases on GaN and SiC, ten of this method's conduction edges were within about 0.8 eV, as often high as low. MgO's was about 3 eV too low, and that of an oxide of Al and Ti 1.5 eV too high. So a change in the barrier for electrons between insulators was no better than predicting none.", "caveats": ["By our own rule, a cell is partly crystallised if its cations' strongest Bragg peak is over half a perfect crystal's. Glassy ones have 0.15 to 0.4 of it, and some lie between.", "The hybrid's gaps of these glasses can miss those of real films by about 2 eV either way. Silica's is 9.9 eV against a measured 8.9 (Afanas'ev and Stesmans, 2000), and MgO's barriers on GaN are 2.3 eV for holes and 0.1 for electrons, against a measured 1.2 and 2.8 (Supardan and colleagues, 2019)."], "quench_ps": 13.8, "partly_crystallised": false, "strongest_bragg_peak_of_the_cations": 0.171, "barriers_ev": {"electrons": 2.671, "holes": 2.976}, "r2scan_gap_at_one_k_point_ev": 2.625, "largest_force_left_ev_angstrom": 0.063, "structure_from_learned_potential": {"lattice_angstrom": [[9.228, 5.328, 0.0], [-9.228, 5.328, 0.0], [0.0, 0.0, 47.25]], "sites_fractional": [["Si", 0.001, 0.5018, 0.5783], ["Si", 0.17, 0.8447, 0.5796], ["Si", 0.9965, 0.996, 0.5801], ["Si", 0.1604, 0.3279, 0.5809], ["Si", 0.3332, 0.6697, 0.5797], ["Si", 0.3399, 0.1696, 0.5808], ["Si", 0.5039, 0.505, 0.5805], ["Si", 0.6687, 0.8361, 0.579], ["Si", 0.4938, 0.9929, 0.5802], ["Si", 0.6669, 0.3358, 0.5794], ["Si", 0.8442, 0.667, 0.5796], ["Si", 0.8369, 0.1692, 0.5797], ["C", 0.1679, 0.6718, 0.5668], ["C", 0.3372, 0.0039, 0.5657], ["C", 0.1679, 0.1655, 0.5678], ["C", 0.3318, 0.4992, 0.5689], ["C", 0.5006, 0.8323, 0.566], ["C", 0.5022, 0.3387, 0.5667], ["C", 0.6734, 0.6691, 0.5678], ["C", 0.8334, 0.0023, 0.5661], ["C", 0.6646, 0.1643, 0.5688], ["C", 0.8336, 0.4985, 0.5656], ["C", 0.0012, 0.834, 0.5655], ["C", 0.0009, 0.3354, 0.566], ["Si", 0.167, 0.668, 0.5268], ["Si", 0.3338, 0.0006, 0.5265], ["Si", 0.167, 0.1663, 0.5274], ["Si", 0.3326, 0.4994, 0.5274], ["Si", 0.4999, 0.8334, 0.5264], ["Si", 0.5002, 0.3344, 0.5268], ["Si", 0.6684, 0.667, 0.527], ["Si", 0.8333, 0.0004, 0.5265], ["Si", 0.6658, 0.1658, 0.5273], ["Si", 0.8332, 0.4999, 0.5261], ["Si", 0.0002, 0.8334, 0.5263], ["Si", 0.0003, 0.3336, 0.5264], ["C", 0.1667, 0.5, 0.5135], ["C", 0.3333, 0.8333, 0.5135], ["C", 0.1667, 1.0, 0.5135], ["C", 0.3333, 0.3333, 0.5135], ["C", 0.5, 0.6667, 0.5135], ["C", 0.5, 0.1667, 0.5135], ["C", 0.6667, 0.5, 0.5135], ["C", 0.8333, 0.8333, 0.5135], ["C", 0.6667, 1.0, 0.5135], ["C", 0.8333, 0.3333, 0.5135], ["C", 0.0, 0.6667, 0.5135], ["C", 0.0, 0.1667, 0.5135], ["Si", 0.1667, 0.5, 0.4734], ["Si", 0.3333, 0.8333, 0.4734], ["Si", 0.1667, 1.0, 0.4734], ["Si", 0.3333, 0.3333, 0.4734], ["Si", 0.5, 0.6667, 0.4734], ["Si", 0.5, 0.1667, 0.4734], ["Si", 0.6667, 0.5, 0.4734], ["Si", 0.8333, 0.8333, 0.4734], ["Si", 0.6667, 1.0, 0.4734], ["Si", 0.8333, 0.3333, 0.4734], ["Si", 0.0, 0.6667, 0.4734], ["Si", 0.0, 0.1667, 0.4734], ["C", 0.1667, 0.6667, 0.4601], ["C", 0.3333, 0.0, 0.4601], ["C", 0.1667, 0.1667, 0.4601], ["C", 0.3333, 0.5, 0.4601], ["C", 0.5, 0.8333, 0.4601], ["C", 0.5, 0.3333, 0.4601], ["C", 0.6667, 0.6667, 0.4601], ["C", 0.8333, 0.0, 0.4601], ["C", 0.6667, 0.1667, 0.4601], ["C", 0.8333, 0.5, 0.4601], ["C", 0.0, 0.8333, 0.4601], ["C", 0.0, 0.3333, 0.4601], ["Si", 0.1667, 0.6667, 0.4201], ["Si", 0.3333, 0.0, 0.4201], ["Si", 0.1667, 0.1667, 0.4201], ["Si", 0.3333, 0.5, 0.4201], ["Si", 0.5, 0.8333, 0.4201], ["Si", 0.5, 0.3333, 0.4201], ["Si", 0.6667, 0.6667, 0.4201], ["Si", 0.8333, 0.0, 0.4201], ["Si", 0.6667, 0.1667, 0.4201], ["Si", 0.8333, 0.5, 0.4201], ["Si", 0.0, 0.8333, 0.4201], ["Si", 0.0, 0.3333, 0.4201], ["C", 1.0, 0.5, 0.4069], ["C", 0.1667, 0.8333, 0.4069], ["C", 0.0, 0.0, 0.4069], ["C", 0.1667, 0.3333, 0.4069], ["C", 0.3333, 0.6667, 0.4069], ["C", 0.3333, 0.1667, 0.4069], ["C", 0.5, 0.5, 0.4069], ["C", 0.6667, 0.8333, 0.4069], ["C", 0.5, 1.0, 0.4069], ["C", 0.6667, 0.3333, 0.4069], ["C", 0.8333, 0.6667, 0.4069], ["C", 0.8333, 0.1667, 0.4069], ["Si", 1.0, 0.5, 0.3668], ["Si", 0.1667, 0.8333, 0.3668], ["Si", 0.0, 0.0, 0.3668], ["Si", 0.1667, 0.3333, 0.3668], ["Si", 0.3333, 0.6667, 0.3668], ["Si", 0.3333, 0.1667, 0.3668], ["Si", 0.5, 0.5, 0.3668], ["Si", 0.6667, 0.8333, 0.3668], ["Si", 0.5, 1.0, 0.3668], ["Si", 0.6667, 0.3333, 0.3668], ["Si", 0.8333, 0.6667, 0.3668], ["Si", 0.8333, 0.1667, 0.3668], ["C", 0.1667, 0.6667, 0.3535], ["C", 0.3333, 0.0, 0.3535], ["C", 0.1667, 0.1667, 0.3535], ["C", 0.3333, 0.5, 0.3535], ["C", 0.5, 0.8333, 0.3535], ["C", 0.5, 0.3333, 0.3535], ["C", 0.6667, 0.6667, 0.3535], ["C", 0.8333, 0.0, 0.3535], ["C", 0.6667, 0.1667, 0.3535], ["C", 0.8333, 0.5, 0.3535], ["C", 0.0, 0.8333, 0.3535], ["C", 0.0, 0.3333, 0.3535], ["H", 0.1667, 0.6667, 0.3308], ["H", 0.3333, 0.0, 0.3308], ["H", 0.1667, 0.1667, 0.3308], ["H", 0.3333, 0.5, 0.3308], ["H", 0.5, 0.8333, 0.3308], ["H", 0.5, 0.3333, 0.3308], ["H", 0.6667, 0.6667, 0.3308], ["H", 0.8333, 0.0, 0.3308], ["H", 0.6667, 0.1667, 0.3308], ["H", 0.8333, 0.5, 0.3308], ["H", 0.0, 0.8333, 0.3308], ["H", 0.0, 0.3333, 0.3308], ["Si", 0.9979, 0.5022, 0.9991], ["Si", 0.1698, 0.8353, 0.9992], ["Si", 0.9926, 0.999, 0.9996], ["Si", 0.1659, 0.3324, 0.9992], ["Si", 0.3303, 0.6636, 0.0011], ["Si", 0.3279, 0.1638, 0.0014], ["Si", 0.5004, 0.5021, 0.0009], ["Si", 0.6701, 0.8398, 0.0004], ["Si", 0.492, 0.9945, 0.0006], ["Si", 0.6638, 0.3258, 0.999], ["Si", 0.8224, 0.6614, 0.9985], ["Si", 0.8271, 0.1697, 0.9996], ["C", 0.1641, 0.6665, 0.0134], ["C", 0.3303, 0.9998, 0.0145], ["C", 0.1614, 0.1639, 0.0132], ["C", 0.3324, 0.4975, 0.0137], ["C", 0.499, 0.8315, 0.0133], ["C", 0.4992, 0.3328, 0.0123], ["C", 0.6646, 0.6691, 0.0138], ["C", 0.8322, 0.0055, 0.014], ["C", 0.6602, 0.1621, 0.0138], ["C", 0.8282, 0.4976, 0.0121], ["C", 0.9957, 0.8296, 0.0108], ["C", 0.9983, 0.3347, 0.012], ["Si", 0.1658, 0.6665, 0.0532], ["Si", 0.3328, 0.9999, 0.0537], ["Si", 0.1652, 0.1659, 0.0532], ["Si", 0.3332, 0.4995, 0.0534], ["Si", 0.5002, 0.8331, 0.0533], ["Si", 0.5003, 0.3332, 0.053], ["Si", 0.6665, 0.6673, 0.0535], ["Si", 0.8333, 0.0015, 0.0534], ["Si", 0.6655, 0.1657, 0.0534], ["Si", 0.8324, 0.4997, 0.0527], ["Si", 0.9991, 0.8323, 0.0523], ["Si", 0.9997, 0.3336, 0.0527], ["C", 0.1667, 0.5, 0.0665], ["C", 0.3333, 0.8333, 0.0665], ["C", 0.1667, 1.0, 0.0665], ["C", 0.3333, 0.3333, 0.0665], ["C", 0.5, 0.6667, 0.0665], ["C", 0.5, 0.1667, 0.0665], ["C", 0.6667, 0.5, 0.0665], ["C", 0.8333, 0.8333, 0.0665], ["C", 0.6667, 1.0, 0.0665], ["C", 0.8333, 0.3333, 0.0665], ["C", 0.0, 0.6667, 0.0665], ["C", 0.0, 0.1667, 0.0665], ["Si", 0.1667, 0.5, 0.1066], ["Si", 0.3333, 0.8333, 0.1066], ["Si", 0.1667, 1.0, 0.1066], ["Si", 0.3333, 0.3333, 0.1066], ["Si", 0.5, 0.6667, 0.1066], ["Si", 0.5, 0.1667, 0.1066], ["Si", 0.6667, 0.5, 0.1066], ["Si", 0.8333, 0.8333, 0.1066], ["Si", 0.6667, 1.0, 0.1066], ["Si", 0.8333, 0.3333, 0.1066], ["Si", 0.0, 0.6667, 0.1066], ["Si", 0.0, 0.1667, 0.1066], ["C", 0.1667, 0.6667, 0.1199], ["C", 0.3333, 0.0, 0.1199], ["C", 0.1667, 0.1667, 0.1199], ["C", 0.3333, 0.5, 0.1199], ["C", 0.5, 0.8333, 0.1199], ["C", 0.5, 0.3333, 0.1199], ["C", 0.6667, 0.6667, 0.1199], ["C", 0.8333, 0.0, 0.1199], ["C", 0.6667, 0.1667, 0.1199], ["C", 0.8333, 0.5, 0.1199], ["C", 0.0, 0.8333, 0.1199], ["C", 0.0, 0.3333, 0.1199], ["Si", 0.1667, 0.6667, 0.1599], ["Si", 0.3333, 0.0, 0.1599], ["Si", 0.1667, 0.1667, 0.1599], ["Si", 0.3333, 0.5, 0.1599], ["Si", 0.5, 0.8333, 0.1599], ["Si", 0.5, 0.3333, 0.1599], ["Si", 0.6667, 0.6667, 0.1599], ["Si", 0.8333, 0.0, 0.1599], ["Si", 0.6667, 0.1667, 0.1599], ["Si", 0.8333, 0.5, 0.1599], ["Si", 0.0, 0.8333, 0.1599], ["Si", 0.0, 0.3333, 0.1599], ["C", 1.0, 0.5, 0.1731], ["C", 0.1667, 0.8333, 0.1731], ["C", 0.0, 0.0, 0.1731], ["C", 0.1667, 0.3333, 0.1731], ["C", 0.3333, 0.6667, 0.1731], ["C", 0.3333, 0.1667, 0.1731], ["C", 0.5, 0.5, 0.1731], ["C", 0.6667, 0.8333, 0.1731], ["C", 0.5, 1.0, 0.1731], ["C", 0.6667, 0.3333, 0.1731], ["C", 0.8333, 0.6667, 0.1731], ["C", 0.8333, 0.1667, 0.1731], ["Si", 1.0, 0.5, 0.2132], ["Si", 0.1667, 0.8333, 0.2132], ["Si", 0.0, 0.0, 0.2132], ["Si", 0.1667, 0.3333, 0.2132], ["Si", 0.3333, 0.6667, 0.2132], ["Si", 0.3333, 0.1667, 0.2132], ["Si", 0.5, 0.5, 0.2132], ["Si", 0.6667, 0.8333, 0.2132], ["Si", 0.5, 1.0, 0.2132], ["Si", 0.6667, 0.3333, 0.2132], ["Si", 0.8333, 0.6667, 0.2132], ["Si", 0.8333, 0.1667, 0.2132], ["C", 0.1667, 0.6667, 0.2265], ["C", 0.3333, 0.0, 0.2265], ["C", 0.1667, 0.1667, 0.2265], ["C", 0.3333, 0.5, 0.2265], ["C", 0.5, 0.8333, 0.2265], ["C", 0.5, 0.3333, 0.2265], ["C", 0.6667, 0.6667, 0.2265], ["C", 0.8333, 0.0, 0.2265], ["C", 0.6667, 0.1667, 0.2265], ["C", 0.8333, 0.5, 0.2265], ["C", 0.0, 0.8333, 0.2265], ["C", 0.0, 0.3333, 0.2265], ["H", 0.1667, 0.6667, 0.2491], ["H", 0.3333, 0.0, 0.2491], ["H", 0.1667, 0.1667, 0.2491], ["H", 0.3333, 0.5, 0.2491], ["H", 0.5, 0.8333, 0.2491], ["H", 0.5, 0.3333, 0.2491], ["H", 0.6667, 0.6667, 0.2491], ["H", 0.8333, 0.0, 0.2491], ["H", 0.6667, 0.1667, 0.2491], ["H", 0.8333, 0.5, 0.2491], ["H", 0.0, 0.8333, 0.2491], ["H", 0.0, 0.3333, 0.2491], ["O", 0.1757, 0.875, 0.6133], ["O", 0.9819, 0.1993, 0.6567], ["O", 0.3556, 0.5049, 0.8206], ["O", 0.3299, 0.8011, 0.9297], ["O", 0.3313, 0.7435, 0.8761], ["Sc", 0.9084, 0.9313, 0.7937], ["B", 0.5342, 0.6903, 0.9168], ["B", 0.0236, 0.8115, 0.8445], ["O", 0.7476, 0.2423, 0.6893], ["O", 0.6741, 0.3507, 0.6138], ["O", 0.1775, 0.2969, 0.902], ["O", 0.4245, 0.1988, 0.8656], ["B", 0.3379, 0.91, 0.9498], ["B", 0.6502, 0.6088, 0.9513], ["O", 0.0317, 0.6719, 0.6515], ["Sc", 0.3153, 0.3829, 0.9346], ["O", 0.9781, 0.6094, 0.9193], ["B", 0.6648, 0.7999, 0.8442], ["O", 0.5218, 0.7399, 0.7329], ["O", 0.7032, 0.729, 0.7057], ["O", 0.5177, 0.514, 0.9652], ["O", 0.2429, 0.5285, 0.779], ["O", 0.5156, 0.5289, 0.6152], ["Sc", 0.745, 0.0283, 0.894], ["O", 0.9331, 0.9629, 0.7472], ["O", 0.9317, 0.2155, 0.8812], ["O", 0.469, 0.9776, 0.9665], ["O", 0.3169, 0.1634, 0.9669], ["O", 0.6902, 0.1896, 0.9219], ["O", 0.4177, 0.2678, 0.923], ["B", 0.2563, 0.0309, 0.7812], ["B", 0.1806, 0.1487, 0.8185], ["B", 0.5896, 0.5578, 0.6396], ["B", 0.2327, 0.9328, 0.7079], ["O", 0.1852, 0.547, 0.7305], ["B", 0.5607, 0.6637, 0.7159], ["O", 0.1724, 0.6021, 0.6816], ["O", 0.7798, 0.6462, 0.964], ["B", 0.6482, 0.8273, 0.6413], ["O", 0.9606, 0.1141, 0.7082], ["O", 0.4611, 0.7261, 0.7943], ["B", 0.9906, 0.2276, 0.6285], ["O", 0.8055, 0.1784, 0.965], ["B", 0.8333, 0.9476, 0.9514], ["Sc", 0.7944, 0.0927, 0.6817], ["O", 0.1769, 0.0706, 0.6564], ["B", 0.1672, 0.723, 0.6709], ["O", 0.1575, 0.5563, 0.9275], ["B", 0.415, 0.2127, 0.7029], ["O", 0.3921, 0.6001, 0.9242], ["O", 0.1322, 0.9864, 0.7187], ["B", 0.0537, 0.2548, 0.8917], ["B", 0.1918, 0.5251, 0.702], ["O", 0.1245, 0.3054, 0.6152], ["B", 0.3524, 0.5843, 0.7982], ["O", 0.3582, 0.071, 0.6938], ["B", 0.3008, 0.6561, 0.9387], ["Sc", 0.1333, 0.1854, 0.6827], ["O", 0.0466, 0.1116, 0.8082], ["B", 0.2445, 0.4979, 0.7508], ["O", 0.1122, 0.9506, 0.77], ["O", 0.1524, 0.8292, 0.6864], ["O", 0.3738, 0.1789, 0.6141], ["O", 0.8339, 0.9818, 0.9245], ["B", 0.0327, 0.556, 0.938], ["O", 0.4764, 0.5291, 0.7059], ["O", 0.3359, 0.6914, 0.6144], ["B", 0.3393, 0.4153, 0.7141], ["B", 0.6053, 0.8859, 0.7442], ["O", 0.6234, 0.4646, 0.652], ["B", 0.873, 0.0166, 0.7276], ["O", 0.3028, 0.4147, 0.743], ["O", 0.5223, 0.9525, 0.7499], ["O", 0.5706, 0.224, 0.6568], ["O", 0.5628, 0.2932, 0.7047], ["O", 0.9705, 0.9726, 0.6133], ["B", 0.6318, 0.2534, 0.6854], ["O", 0.5485, 0.6714, 0.8521], ["O", 0.9646, 0.9934, 0.9654], ["B", 0.4603, 0.8405, 0.8864], ["O", 0.0819, 0.8003, 0.8667], ["B", 0.6061, 0.8015, 0.7932], ["O", 0.7008, 0.8078, 0.8144], ["O", 0.6995, 0.8606, 0.966], ["O", 0.2931, 0.8826, 0.7283], ["O", 0.8752, 0.8543, 0.6704], ["O", 0.3488, 0.0271, 0.9295], ["B", 0.3655, 0.8169, 0.6277], ["B", 0.365, 0.2752, 0.856], ["Sc", 0.3455, 0.0457, 0.6463], ["O", 0.6393, 0.6579, 0.9249], ["O", 0.9966, 0.5119, 0.6131], ["O", 0.275, 0.1175, 0.8036], ["O", 0.9868, 0.5077, 0.9648], ["B", 0.3608, 0.1528, 0.9407], ["O", 0.3266, 0.2705, 0.7064], ["B", 0.7198, 0.2215, 0.9498], ["O", 0.3261, 0.6537, 0.9676], ["Sc", 0.5066, 0.1542, 0.8979], ["O", 0.7325, 0.983, 0.7251], ["O", 0.2276, 0.2142, 0.8439], ["Sc", 0.024, 0.8752, 0.6431], ["B", 0.6171, 0.3445, 0.6394], ["O", 0.6351, 0.6916, 0.654], ["O", 0.5601, 0.8091, 0.9015], ["O", 0.3118, 0.8242, 0.6532], ["B", 0.3935, 0.9476, 0.749], ["O", 0.2016, 0.8501, 0.9653], ["O", 0.6564, 0.8354, 0.6133], ["B", 0.9716, 0.6094, 0.6267], ["O", 0.666, 0.301, 0.9643], ["O", 0.6841, 0.8829, 0.771], ["B", 0.068, 0.9676, 0.7435], ["O", 0.6531, 0.9216, 0.6598], ["Sc", 0.1642, 0.7261, 0.8981], ["B", 0.7471, 0.7581, 0.6792], ["O", 0.2239, 0.414, 0.6946], ["O", 0.4593, 0.9553, 0.6151], ["O", 0.861, 0.1811, 0.6142], ["O", 0.9661, 0.8193, 0.8218], ["O", 0.7449, 0.9165, 0.8593], ["O", 0.8811, 0.6608, 0.6146], ["O", 0.3687, 0.0226, 0.7708], ["B", 0.4474, 0.5348, 0.8434], ["O", 0.1818, 0.3359, 0.9653], ["O", 0.5295, 0.9891, 0.8825], ["O", 0.4416, 0.425, 0.8589]]}, "structure_after_r2scan": {"lattice_angstrom": [[9.228, 5.328, 0.0], [-9.228, 5.328, 0.0], [0.0, 0.0, 47.25]], "sites_fractional": [["Si", 0.0012, 0.5012, 0.5782], ["Si", 0.1707, 0.8442, 0.5796], ["Si", 0.9971, 0.9961, 0.5802], ["Si", 0.1605, 0.3275, 0.5809], ["Si", 0.3337, 0.6686, 0.5794], ["Si", 0.3412, 0.1694, 0.5809], ["Si", 0.5039, 0.5038, 0.5806], ["Si", 0.669, 0.8352, 0.5791], ["Si", 0.495, 0.9926, 0.5799], ["Si", 0.6677, 0.3353, 0.5793], ["Si", 0.8441, 0.6665, 0.5795], ["Si", 0.8367, 0.1686, 0.5795], ["C", 0.1683, 0.671, 0.5668], ["C", 0.3378, 0.0035, 0.5657], ["C", 0.1687, 0.1654, 0.5681], ["C", 0.3321, 0.4983, 0.5689], ["C", 0.5014, 0.8316, 0.5659], ["C", 0.5029, 0.3383, 0.5667], ["C", 0.6732, 0.6684, 0.5679], ["C", 0.8335, 0.0015, 0.5662], ["C", 0.665, 0.1642, 0.5686], ["C", 0.834, 0.4982, 0.5656], ["C", 0.0015, 0.8339, 0.5657], ["C", 0.0011, 0.3351, 0.5659], ["Si", 0.167, 0.6679, 0.5268], ["Si", 0.3339, 0.0006, 0.5265], ["Si", 0.1672, 0.1662, 0.5275], ["Si", 0.3326, 0.499, 0.5274], ["Si", 0.5001, 0.8333, 0.5264], ["Si", 0.5003, 0.3343, 0.5268], ["Si", 0.6685, 0.6668, 0.527], ["Si", 0.8333, 0.0002, 0.5266], ["Si", 0.6659, 0.1656, 0.5272], ["Si", 0.8332, 0.4999, 0.5262], ["Si", 0.0003, 0.8334, 0.5264], ["Si", 0.0003, 0.3335, 0.5264], ["C", 0.1667, 0.5, 0.5135], ["C", 0.3333, 0.8333, 0.5135], ["C", 0.1667, 1.0, 0.5135], ["C", 0.3333, 0.3333, 0.5135], ["C", 0.5, 0.6667, 0.5135], ["C", 0.5, 0.1667, 0.5135], ["C", 0.6667, 0.5, 0.5135], ["C", 0.8333, 0.8333, 0.5135], ["C", 0.6667, 1.0, 0.5135], ["C", 0.8333, 0.3333, 0.5135], ["C", 0.0, 0.6667, 0.5135], ["C", 0.0, 0.1667, 0.5135], ["Si", 0.1667, 0.5, 0.4734], ["Si", 0.3333, 0.8333, 0.4734], ["Si", 0.1667, 1.0, 0.4734], ["Si", 0.3333, 0.3333, 0.4734], ["Si", 0.5, 0.6667, 0.4734], ["Si", 0.5, 0.1667, 0.4734], ["Si", 0.6667, 0.5, 0.4734], ["Si", 0.8333, 0.8333, 0.4734], ["Si", 0.6667, 1.0, 0.4734], ["Si", 0.8333, 0.3333, 0.4734], ["Si", 0.0, 0.6667, 0.4734], ["Si", 0.0, 0.1667, 0.4734], ["C", 0.1667, 0.6667, 0.4601], ["C", 0.3333, 0.0, 0.4601], ["C", 0.1667, 0.1667, 0.4601], ["C", 0.3333, 0.5, 0.4601], ["C", 0.5, 0.8333, 0.4601], ["C", 0.5, 0.3333, 0.4601], ["C", 0.6667, 0.6667, 0.4601], ["C", 0.8333, 0.0, 0.4601], ["C", 0.6667, 0.1667, 0.4601], ["C", 0.8333, 0.5, 0.4601], ["C", 0.0, 0.8333, 0.4601], ["C", 0.0, 0.3333, 0.4601], ["Si", 0.1667, 0.6667, 0.4201], ["Si", 0.3333, 0.0, 0.4201], ["Si", 0.1667, 0.1667, 0.4201], ["Si", 0.3333, 0.5, 0.4201], ["Si", 0.5, 0.8333, 0.4201], ["Si", 0.5, 0.3333, 0.4201], ["Si", 0.6667, 0.6667, 0.4201], ["Si", 0.8333, 0.0, 0.4201], ["Si", 0.6667, 0.1667, 0.4201], ["Si", 0.8333, 0.5, 0.4201], ["Si", 0.0, 0.8333, 0.4201], ["Si", 0.0, 0.3333, 0.4201], ["C", 1.0, 0.5, 0.4069], ["C", 0.1667, 0.8333, 0.4069], ["C", 0.0, 0.0, 0.4069], ["C", 0.1667, 0.3333, 0.4069], ["C", 0.3333, 0.6667, 0.4069], ["C", 0.3333, 0.1667, 0.4069], ["C", 0.5, 0.5, 0.4069], ["C", 0.6667, 0.8333, 0.4069], ["C", 0.5, 1.0, 0.4069], ["C", 0.6667, 0.3333, 0.4069], ["C", 0.8333, 0.6667, 0.4069], ["C", 0.8333, 0.1667, 0.4069], ["Si", 1.0, 0.5, 0.3668], ["Si", 0.1667, 0.8333, 0.3668], ["Si", 0.0, 0.0, 0.3668], ["Si", 0.1667, 0.3333, 0.3668], ["Si", 0.3333, 0.6667, 0.3668], ["Si", 0.3333, 0.1667, 0.3668], ["Si", 0.5, 0.5, 0.3668], ["Si", 0.6667, 0.8333, 0.3668], ["Si", 0.5, 1.0, 0.3668], ["Si", 0.6667, 0.3333, 0.3668], ["Si", 0.8333, 0.6667, 0.3668], ["Si", 0.8333, 0.1667, 0.3668], ["C", 0.1667, 0.6667, 0.3535], ["C", 0.3333, 0.0, 0.3535], ["C", 0.1667, 0.1667, 0.3535], ["C", 0.3333, 0.5, 0.3535], ["C", 0.5, 0.8333, 0.3535], ["C", 0.5, 0.3333, 0.3535], ["C", 0.6667, 0.6667, 0.3535], ["C", 0.8333, 0.0, 0.3535], ["C", 0.6667, 0.1667, 0.3535], ["C", 0.8333, 0.5, 0.3535], ["C", 0.0, 0.8333, 0.3535], ["C", 0.0, 0.3333, 0.3535], ["H", 0.1667, 0.6667, 0.3308], ["H", 0.3333, 0.0, 0.3308], ["H", 0.1667, 0.1667, 0.3308], ["H", 0.3333, 0.5, 0.3308], ["H", 0.5, 0.8333, 0.3308], ["H", 0.5, 0.3333, 0.3308], ["H", 0.6667, 0.6667, 0.3308], ["H", 0.8333, 0.0, 0.3308], ["H", 0.6667, 0.1667, 0.3308], ["H", 0.8333, 0.5, 0.3308], ["H", 0.0, 0.8333, 0.3308], ["H", 0.0, 0.3333, 0.3308], ["Si", 0.9992, 0.5014, 0.9994], ["Si", 0.1703, 0.8346, 0.9993], ["Si", 0.9937, 0.998, 0.0002], ["Si", 0.1667, 0.3319, 0.9995], ["Si", 0.3312, 0.6632, 0.0013], ["Si", 0.3289, 0.1637, 0.0012], ["Si", 0.5012, 0.5013, 0.0013], ["Si", 0.6706, 0.8388, 0.0007], ["Si", 0.4926, 0.9937, 0.0006], ["Si", 0.6649, 0.3254, 0.9994], ["Si", 0.8238, 0.6605, 0.999], ["Si", 0.828, 0.1687, 0.0001], ["C", 0.1651, 0.6662, 0.0134], ["C", 0.331, 1.0, 0.0143], ["C", 0.1626, 0.1635, 0.0132], ["C", 0.3331, 0.4974, 0.0138], ["C", 0.4996, 0.831, 0.0133], ["C", 0.4998, 0.332, 0.0124], ["C", 0.6654, 0.6684, 0.0139], ["C", 0.8328, 0.0046, 0.0142], ["C", 0.6606, 0.1611, 0.014], ["C", 0.8296, 0.497, 0.0123], ["C", 0.9967, 0.8289, 0.011], ["C", 0.9992, 0.334, 0.0122], ["Si", 0.166, 0.6665, 0.0531], ["Si", 0.3329, 1.0, 0.0536], ["Si", 0.1654, 0.1658, 0.0532], ["Si", 0.3334, 0.4994, 0.0534], ["Si", 0.5004, 0.833, 0.0533], ["Si", 0.5003, 0.3329, 0.053], ["Si", 0.6664, 0.6672, 0.0535], ["Si", 0.8332, 0.0014, 0.0535], ["Si", 0.6653, 0.1653, 0.0534], ["Si", 0.8326, 0.4995, 0.0527], ["Si", 0.9994, 0.8319, 0.0524], ["Si", 1.0, 0.3334, 0.0527], ["C", 0.1667, 0.5, 0.0665], ["C", 0.3333, 0.8333, 0.0665], ["C", 0.1667, 1.0, 0.0665], ["C", 0.3333, 0.3333, 0.0665], ["C", 0.5, 0.6667, 0.0665], ["C", 0.5, 0.1667, 0.0665], ["C", 0.6667, 0.5, 0.0665], ["C", 0.8333, 0.8333, 0.0665], ["C", 0.6667, 1.0, 0.0665], ["C", 0.8333, 0.3333, 0.0665], ["C", 0.0, 0.6667, 0.0665], ["C", 0.0, 0.1667, 0.0665], ["Si", 0.1667, 0.5, 0.1066], ["Si", 0.3333, 0.8333, 0.1066], ["Si", 0.1667, 1.0, 0.1066], ["Si", 0.3333, 0.3333, 0.1066], ["Si", 0.5, 0.6667, 0.1066], ["Si", 0.5, 0.1667, 0.1066], ["Si", 0.6667, 0.5, 0.1066], ["Si", 0.8333, 0.8333, 0.1066], ["Si", 0.6667, 1.0, 0.1066], ["Si", 0.8333, 0.3333, 0.1066], ["Si", 0.0, 0.6667, 0.1066], ["Si", 0.0, 0.1667, 0.1066], ["C", 0.1667, 0.6667, 0.1199], ["C", 0.3333, 0.0, 0.1199], ["C", 0.1667, 0.1667, 0.1199], ["C", 0.3333, 0.5, 0.1199], ["C", 0.5, 0.8333, 0.1199], ["C", 0.5, 0.3333, 0.1199], ["C", 0.6667, 0.6667, 0.1199], ["C", 0.8333, 0.0, 0.1199], ["C", 0.6667, 0.1667, 0.1199], ["C", 0.8333, 0.5, 0.1199], ["C", 0.0, 0.8333, 0.1199], ["C", 0.0, 0.3333, 0.1199], ["Si", 0.1667, 0.6667, 0.1599], ["Si", 0.3333, 0.0, 0.1599], ["Si", 0.1667, 0.1667, 0.1599], ["Si", 0.3333, 0.5, 0.1599], ["Si", 0.5, 0.8333, 0.1599], ["Si", 0.5, 0.3333, 0.1599], ["Si", 0.6667, 0.6667, 0.1599], ["Si", 0.8333, 0.0, 0.1599], ["Si", 0.6667, 0.1667, 0.1599], ["Si", 0.8333, 0.5, 0.1599], ["Si", 0.0, 0.8333, 0.1599], ["Si", 0.0, 0.3333, 0.1599], ["C", 1.0, 0.5, 0.1731], ["C", 0.1667, 0.8333, 0.1731], ["C", 0.0, 0.0, 0.1731], ["C", 0.1667, 0.3333, 0.1731], ["C", 0.3333, 0.6667, 0.1731], ["C", 0.3333, 0.1667, 0.1731], ["C", 0.5, 0.5, 0.1731], ["C", 0.6667, 0.8333, 0.1731], ["C", 0.5, 1.0, 0.1731], ["C", 0.6667, 0.3333, 0.1731], ["C", 0.8333, 0.6667, 0.1731], ["C", 0.8333, 0.1667, 0.1731], ["Si", 1.0, 0.5, 0.2132], ["Si", 0.1667, 0.8333, 0.2132], ["Si", 0.0, 0.0, 0.2132], ["Si", 0.1667, 0.3333, 0.2132], ["Si", 0.3333, 0.6667, 0.2132], ["Si", 0.3333, 0.1667, 0.2132], ["Si", 0.5, 0.5, 0.2132], ["Si", 0.6667, 0.8333, 0.2132], ["Si", 0.5, 1.0, 0.2132], ["Si", 0.6667, 0.3333, 0.2132], ["Si", 0.8333, 0.6667, 0.2132], ["Si", 0.8333, 0.1667, 0.2132], ["C", 0.1667, 0.6667, 0.2265], ["C", 0.3333, 0.0, 0.2265], ["C", 0.1667, 0.1667, 0.2265], ["C", 0.3333, 0.5, 0.2265], ["C", 0.5, 0.8333, 0.2265], ["C", 0.5, 0.3333, 0.2265], ["C", 0.6667, 0.6667, 0.2265], ["C", 0.8333, 0.0, 0.2265], ["C", 0.6667, 0.1667, 0.2265], ["C", 0.8333, 0.5, 0.2265], ["C", 0.0, 0.8333, 0.2265], ["C", 0.0, 0.3333, 0.2265], ["H", 0.1667, 0.6667, 0.2491], ["H", 0.3333, 0.0, 0.2491], ["H", 0.1667, 0.1667, 0.2491], ["H", 0.3333, 0.5, 0.2491], ["H", 0.5, 0.8333, 0.2491], ["H", 0.5, 0.3333, 0.2491], ["H", 0.6667, 0.6667, 0.2491], ["H", 0.8333, 0.0, 0.2491], ["H", 0.6667, 0.1667, 0.2491], ["H", 0.8333, 0.5, 0.2491], ["H", 0.0, 0.8333, 0.2491], ["H", 0.0, 0.3333, 0.2491], ["O", 0.178, 0.8744, 0.6134], ["O", 0.9805, 0.2014, 0.6565], ["O", 0.3877, 0.5225, 0.8188], ["O", 0.3294, 0.7979, 0.9298], ["O", 0.3395, 0.7405, 0.8766], ["Sc", 0.9237, 0.9211, 0.793], ["B", 0.5391, 0.69, 0.9174], ["B", 0.0135, 0.7761, 0.8421], ["O", 0.738, 0.219, 0.6918], ["O", 0.6781, 0.3511, 0.6137], ["O", 0.1896, 0.2988, 0.9019], ["O", 0.4524, 0.2106, 0.8644], ["B", 0.3379, 0.9079, 0.9498], ["B", 0.653, 0.6071, 0.9516], ["O", 0.0329, 0.6701, 0.6514], ["Sc", 0.3224, 0.3826, 0.936], ["O", 0.9786, 0.6003, 0.9191], ["B", 0.6847, 0.8185, 0.8457], ["O", 0.544, 0.7267, 0.734], ["O", 0.716, 0.7102, 0.7047], ["O", 0.5195, 0.5128, 0.9654], ["O", 0.2727, 0.5527, 0.7782], ["O", 0.5137, 0.5242, 0.6155], ["Sc", 0.7506, 0.0356, 0.8963], ["O", 0.9531, 0.9564, 0.7466], ["O", 0.9395, 0.2287, 0.8849], ["O", 0.4694, 0.9758, 0.9665], ["O", 0.3196, 0.1668, 0.9665], ["O", 0.6935, 0.1893, 0.9226], ["O", 0.4249, 0.2673, 0.9228], ["B", 0.2678, 0.0033, 0.7813], ["B", 0.2062, 0.1365, 0.8176], ["B", 0.5915, 0.5537, 0.6394], ["B", 0.2483, 0.9298, 0.7066], ["O", 0.2058, 0.56, 0.7302], ["B", 0.5758, 0.6499, 0.7157], ["O", 0.1753, 0.6002, 0.6812], ["O", 0.7813, 0.6431, 0.9644], ["B", 0.6501, 0.8241, 0.6414], ["O", 0.9796, 0.1102, 0.7074], ["O", 0.4836, 0.7516, 0.796], ["B", 0.9887, 0.2284, 0.6282], ["O", 0.8063, 0.1766, 0.9655], ["B", 0.8364, 0.9458, 0.952], ["Sc", 0.7986, 0.0811, 0.6824], ["O", 0.1825, 0.071, 0.6563], ["B", 0.1721, 0.7215, 0.6699], ["O", 0.1603, 0.5508, 0.9278], ["B", 0.4182, 0.2113, 0.7022], ["O", 0.3971, 0.5999, 0.9248], ["O", 0.1527, 0.9772, 0.72], ["B", 0.0639, 0.2627, 0.8935], ["B", 0.2032, 0.5306, 0.7017], ["O", 0.1239, 0.3057, 0.6153], ["B", 0.3803, 0.6065, 0.7979], ["O", 0.3677, 0.0711, 0.6925], ["B", 0.3037, 0.6544, 0.939], ["Sc", 0.1433, 0.1979, 0.6796], ["O", 0.0693, 0.0949, 0.8084], ["B", 0.2651, 0.5107, 0.7505], ["O", 0.1227, 0.9294, 0.7705], ["O", 0.1605, 0.829, 0.6854], ["O", 0.3773, 0.1787, 0.6142], ["O", 0.84, 0.9824, 0.9252], ["B", 0.0341, 0.5493, 0.9381], ["O", 0.4844, 0.518, 0.7055], ["O", 0.3383, 0.689, 0.6141], ["B", 0.345, 0.4114, 0.7142], ["B", 0.6265, 0.876, 0.7434], ["O", 0.6257, 0.4614, 0.652], ["B", 0.8951, 0.0089, 0.7264], ["O", 0.3121, 0.4173, 0.7432], ["O", 0.542, 0.9418, 0.7479], ["O", 0.5807, 0.2226, 0.6565], ["O", 0.5654, 0.2936, 0.704], ["O", 0.9735, 0.9752, 0.6136], ["B", 0.6324, 0.2445, 0.6858], ["O", 0.5719, 0.6851, 0.8524], ["O", 0.9667, 0.9915, 0.9661], ["B", 0.4668, 0.8401, 0.8871], ["O", 0.0733, 0.7649, 0.8639], ["B", 0.6286, 0.8205, 0.7942], ["O", 0.7228, 0.8367, 0.816], ["O", 0.7021, 0.8587, 0.9663], ["O", 0.32, 0.8788, 0.7244], ["O", 0.8772, 0.8583, 0.6697], ["O", 0.3504, 0.0257, 0.9295], ["B", 0.3692, 0.8146, 0.6272], ["B", 0.3984, 0.2886, 0.8531], ["Sc", 0.3508, 0.0438, 0.6455], ["O", 0.6429, 0.6554, 0.9251], ["O", 0.9963, 0.5106, 0.613], ["O", 0.2901, 0.0855, 0.8047], ["O", 0.9898, 0.5053, 0.9651], ["B", 0.3644, 0.152, 0.9406], ["O", 0.3256, 0.2639, 0.7066], ["B", 0.7219, 0.2209, 0.9506], ["O", 0.3279, 0.6528, 0.9677], ["Sc", 0.5139, 0.1562, 0.8984], ["O", 0.7521, 0.9687, 0.7238], ["O", 0.2652, 0.2288, 0.8396], ["Sc", 0.0277, 0.8762, 0.6426], ["B", 0.6227, 0.3426, 0.6395], ["O", 0.6403, 0.6887, 0.6538], ["O", 0.5661, 0.811, 0.9028], ["O", 0.3161, 0.8204, 0.6528], ["B", 0.4116, 0.9338, 0.7466], ["O", 0.2021, 0.8491, 0.9654], ["O", 0.6576, 0.8337, 0.6134], ["B", 0.9721, 0.6087, 0.6266], ["O", 0.6672, 0.2996, 0.9648], ["O", 0.7066, 0.8821, 0.7705], ["B", 0.0846, 0.9542, 0.744], ["O", 0.651, 0.9149, 0.6603], ["Sc", 0.1647, 0.7109, 0.8974], ["B", 0.7532, 0.7516, 0.6782], ["O", 0.2335, 0.4183, 0.6946], ["O", 0.4614, 0.9539, 0.615], ["O", 0.8595, 0.1806, 0.614], ["O", 0.9545, 0.7872, 0.8199], ["O", 0.7619, 0.9307, 0.8618], ["O", 0.8824, 0.6614, 0.6147], ["O", 0.378, 0.9956, 0.7696], ["B", 0.4773, 0.5499, 0.8419], ["O", 0.1842, 0.3368, 0.9655], ["O", 0.5326, 0.9883, 0.8835], ["O", 0.476, 0.4384, 0.856]]}, "definitions": "The barrier for holes is the channel's valence edge less the insulator's, and that for electrons is the insulator's conduction edge less the channel's. By our own rule, the glass's valence edge passes over one filled level for every 20 anions, which in oxides usually puts it 0.2 to 0.7 eV under the highest, and with nitrogen can put it further. Its conduction edge passes over up to as many empty levels that are spread over fewer than ten atoms.", "run_times": ["r²SCAN and HSE06 on the channel's crystal (8 atoms): 8 s on 16 vCPUs (Intel Xeon).", "melt, quench and vibrations of the glass with PET-MAD, 6 runs (125 atoms): 2,431 to 2,560 s each on 4 vCPUs (AMD EPYC).", "r²SCAN relaxation of the glass in the DFT code, 6 runs (125 atoms): 290 to 943 s each on 16 vCPUs (AMD EPYC).", "levels of the glass in the DFT code, once with HSE06 and twice with dielectric-dependent PBE0, 6 runs (125 atoms): 259 to 428 s each on 16 vCPUs (AMD EPYC, Intel Xeon).", "melt and quench of the insulator on the channel with PET-MAD, 10 runs (295 atoms): 760 to 7,579 s each on 16 vCPUs (AMD EPYC, Intel Xeon).", "r²SCAN relaxation of the stack in the DFT code, 10 runs (391 atoms): 190 to 588 s each on 16 vCPUs (AMD EPYC, Intel Xeon)."]}